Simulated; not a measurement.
{"formula": "La2FeAuC", "space_group": "P4/mmm", "property": "relaxed structure and formation energy", "method": {"name": "r²SCAN", "program": "dft", "known_error": "On magnetic metals in our tests, it missed measured formation enthalpies by 0.08 eV per atom and volumes by 2% on average. Its competing phases and elements may have used any of our builds. Put on one zero, their energies agreed within 0.13 meV per atom in nine of ten, but about one magnetic run in fifty ended in another state."}, "notes": ["A learned potential took the relaxation's first steps, and DFT finished it. No distortion of lower symmetry was looked for, except any that an order of spins or orbitals brings, so the crystal may be unstable against one.", "The values with spin–orbit coupling rest on a further run, with no atom moved and the spins started along c. All the others leave it out.", "The hull is built from a list of measured and predicted phases of these elements, in the same method. Most of those were relaxed by a learned potential and then loosely by DFT, which in a few left the potential's cell as it was.", "In our tests the cohesive energies of 22 transition metals missed by 0.4 eV per atom on average, and a compound carries its elements' errors in proportion.", "The states at the Fermi level are averaged over about 0.1 eV.", "Our list of phases has no other structure of this formula, so none was compared.", "r²SCAN puts the magnetic metals Cr, Fe and Co too low in energy beside many of their compounds, so one that has been made can seem unstable, most of all where that element is among its competing phases. In our tests, the formation energies of CoSb, Co₂P, Zr₂Co, HfCo₂, FeGe, FeSi and Cr₃Si lay about 0.1 to 0.2 eV per atom above measured ones, but those of Pt's alloys with Cr or Fe (CrPt₃, FePt, FePt₃ and Fe₃Pt) lay about as far below.", "r²SCAN can give a metal moments that are too large, or that the real one lacks, and can choose the wrong order."], "values": {"formation_energy_eV_per_atom": -0.426, "energy_above_hull_meV_per_atom": 55, "cohesive_energy_eV_per_atom": 5.14, "band_gap_eV": 0.0, "states_at_fermi_level_per_eV_per_atom": 0.56, "unenhanced_sommerfeld_coefficient_mJ_per_K2_per_mol_of_atoms": 1.31, "density_g_per_cm3": 8.31, "volume_Å3_per_atom": 21.69, "magnetic_order": "antiferromagnetic", "kind_of_order_is_decided_in_this_method": true, "net_moment_μB_per_formula_unit": 0.0, "formation_energy_with_spin_orbit_eV_per_atom": -0.432, "band_gap_with_spin_orbit_eV": 0.0, "states_at_fermi_level_with_spin_orbit_per_eV_per_atom": 0.53, "dimensions_of_bonding": 3, "is_polar": false, "nearest_neighbours_Å": {"Fe–C": 1.89, "La–C": 2.68, "La–Au": 3.28}, "neighbours": {"La": "2 C at 2.68 Å (180° apart), 4 Fe at 3.28 Å, 4 Au at 3.28 Å and 6 La (2 at 3.78 and 4 at 3.79 Å)", "Fe": "2 C at 1.89 Å (180° apart) and 8 La at 3.28 Å", "Au": "8 La at 3.28 Å [cube]", "C": "2 Fe at 1.89 Å (180° apart) and 4 La at 2.68 Å [CFe₂La₄ octahedron]"}, "shortest_distances_of_other_pairs_Å": {"Fe–Fe": 3.78, "Au–Au": 3.78, "Fe–Au": 3.79}, "lowest_mixture_of_other_formulas": [{"formula": "La7Fe4C9", "space_group": "C2/m", "share_of_atoms": 0.308, "formation_energy_eV_per_atom": -0.253, "structure_is_by_analogy": true}, {"formula": "LaAu", "space_group": "Cmcm", "share_of_atoms": 0.277, "formation_energy_eV_per_atom": -0.9, "structure_is_from": "the Materials Project"}, {"formula": "La5Au2C2", "space_group": "Pbam", "share_of_atoms": 0.277, "formation_energy_eV_per_atom": -0.554, "structure_is_by_analogy": true}, {"formula": "Fe", "share_of_atoms": 0.139}], "energy_above_that_mixture_meV_per_atom": 55}, "structure": {"cell": {"a": 5.359, "c": 3.776}, "sites": [["La", "2e", 0, 0.5, 0.5], ["Fe", "1a", 0, 0, 0], ["Au", "1c", 0.5, 0.5, 0], ["C", "1b", 0, 0, 0.5]], "relaxed_in": "r²SCAN", "before_relaxation": {"source": "a calculated one from the Alexandria database", "space_group": "P4/mmm", "cell": {"a": 5.347, "c": 3.704}, "sites": [["La", "2e", 0, 0.5, 0.5], ["Fe", "1a", 0, 0, 0], ["Au", "1c", 0.5, 0.5, 0], ["C", "1b", 0, 0, 0.5]]}}, "notes_on_the_results": {"notes": ["The formation energy is relative to double hcp La, ferromagnetic bcc Fe, fcc Au and graphite."]}, "run_times": {"relaxation_and_ground_state": ["The learned potential PET-OMat, first guess at the structure, which DFT may not use (5 atoms): 9 s on 4 vCPUs (AMD EPYC).", "r²SCAN single point, 20 runs: from 8 s (5 atoms, 300 k-points, light settings) to 41 s (10 atoms, 160 k-points, spin-polarised, light settings) on 4 vCPUs (AMD EPYC), summing to 6.8 min.", "r²SCAN single point, 3 runs (20 atoms, spin-polarised, light settings): from 18 s (100 k-points) to 30 s (96 k-points) on 16 vCPUs (AMD EPYC), summing to 69 s.", "r²SCAN relaxation (5 atoms, 350 k-points, spin-polarised, 6 steps): 31 s on 4 vCPUs (AMD EPYC).", "r²SCAN relaxation, 2 runs (spin-polarised, 5 steps): 17 s (10 atoms, 245 k-points) and 29 s (20 atoms, 100 k-points) on 16 vCPUs (AMD EPYC).", "r²SCAN single point with band energies (10 atoms, 392 k-points, bands at 100 k-points, spin-polarised): 26 s on 16 vCPUs (AMD EPYC).", "r²SCAN single point with density of states (10 atoms, 108 k-points, 864-point k-mesh for the density of states, spin-polarised): 17 s on 16 vCPUs (AMD EPYC).", "r²SCAN+SOC single point with density of states (10 atoms, 108 k-points, 864-point k-mesh for the density of states): 42 s on 16 vCPUs (AMD EPYC).", "Together these used 83 vCPU-minutes."]}}